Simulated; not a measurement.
{"formula": "ZnS", "space_group": "P6_3mc", "property": "relaxed structure and ground state", "method": {"name": "optB88-vdW", "program": "VASP 6.6.1", "in_general": "The crystal is relaxed with density functional theory in VASP, a plane-wave PAW code, using optB88-vdW, a nonlocal van der Waals functional, with spin. DFT starts from a learned potential's guess (PET-MAD or PET-OMat) where that lies near the starting structure, and from the starting structure too where the guess goes far. A few collinear magnetic orders are tried wherever a moment survives, and the relaxation keeps the starting symmetry unless such an order lowers it. All this is at 0 K, for perfectly ordered crystals, without zero-point energy, spin–orbit coupling or a Hubbard U. VASP gives the energies, forces and stresses, and our own optimiser moves the atoms and the cell, with the stress corrected for the finite cutoff."}, "values": {"volume_Å3_per_atom": 20.06, "density_g_per_cm3": 4.03, "formation_energy_eV_per_atom": -0.885, "band_gap_eV": 2.02, "least_direct_gap_eV": 2.02, "magnetic_order": "none"}, "structure": {"cell": {"a": 3.835, "c": 6.3}, "sites": [["Zn", "2b", "1/3", "2/3", 0], ["S", "2b", "1/3", "2/3", 0.3738]], "relaxed_in": "optB88-vdW", "starting_structure": "a measured one from the Crystallography Open Database", "before_relaxation": {"space_group": "P6_3mc", "cell": {"a": 3.823, "c": 6.261}, "sites": [["Zn", "2b", "1/3", "2/3", 0], ["S", "2b", "1/3", "2/3", 0.3748]]}}, "measured": ["Measured at an unlisted temperature: a = 3.823 Å and c = 6.261 Å (Kisi and Elcombe, Acta Crystallographica C, 1989; COD 1100044). The relaxed volume is 1.3% larger. In the measured cell, the relaxed fractional coordinates put every atom within 0.01 Å of its measured place."], "notes_on_the_results": {"notes": ["Relaxed ZnS: space group P6_3mc, 4 atoms in the primitive cell, 20.06 Å³ per atom, 4.03 g/cm³", "Neighbours: Zn has 4 S (3 at 2.35 and 1 at 2.36 Å) [ZnS₄ tetrahedron]. S has 4 Zn (3 at 2.35 and 1 at 2.36 Å). The shortest Zn–Zn distance is 3.84 Å.", "Formation energy: −0.885 eV per atom, from hcp Zn (space group P6_3/mmc) and orthorhombic S₈ (space group Fddd).", "Magnetism: no moments survive from a start with parallel spins.", "Band gap (optB88-vdW): 2.02 eV, direct, at Γ."]}, "run_times": {"this_calculation": ["VASP, optB88-vdW single point, 2 runs (4 atoms): 16 s (320 k-points) and 17 s (75 k-points, spin-polarised, light settings) on 16 vCPUs (AMD EPYC).", "The learned potential PET-OMat, finite-difference Hessian to precondition DFT's relaxation (4 atoms): 9 s on 4 vCPUs (AMD EPYC).", "VASP, optB88-vdW relaxation (4 atoms, 75 k-points, 3 steps): 23 s on 16 vCPUs (AMD EPYC).", "VASP, optB88-vdW single point with band energies (4 atoms, 144 k-points, bands at 91 k-points): 25 s on 16 vCPUs (AMD EPYC).", "Together these used 22 vCPU-minutes."]}}